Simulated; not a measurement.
{"formula": "BaRh2Si9", "space_group": "C2/c", "property": "self-trapping of a carrier as a small polaron", "of": {"carrier": "electron"}, "method": {"name": "r²SCAN supercell at one k-point, searched from several distortions in PBEsol, with the carrier's self-interaction avoided by taking its energy from an orbital of the distorted, neutral cell and its forces from a run with a twentieth of it", "program": "VASP 6.6.1, with our DFT code for the permittivities", "known_error": "In 34 cases in oxides and halides, of which only three were free holes, it agreed with measurement on whether a carrier traps itself."}, "notes": ["A starting distortion around a single atom was calculated for Rh, and for no other element.", "Only a few of the crystal's bonds and sites were distorted, so a trap elsewhere isn't ruled out.", "The remaining notes are on the crystal's structure and ground state.", "In an intermetallic compound, boride, carbide or silicide of a transition metal, the gap in r²SCAN can be too wide as well as too narrow."], "structure": {"cell": {"a": 6.235, "b": 21.366, "c": 6.249, "beta": 90.36}, "sites": [["Ba", "4e", 0, 0.1869, 0.25], ["Rh", "4e", 0, 0.569, 0.25], ["Rh", "4e", 0, 0.9318, 0.25], ["Si", "4e", 0, 0.7504, 0.25], ["Si", "8f", 0.0006, 0.3402, 0.5248], ["Si", "8f", 0.1264, 0.0435, 0.1113], ["Si", "8f", 0.128, 0.4555, 0.3889], ["Si", "8f", 0.2267, 0.159, 0.7528]], "relaxed_in": "r²SCAN", "starting_structure": "a calculated one from the Materials Project"}, "values": {"trapping_energy_eV": 0.0}, "ground_state": {"method": "r²SCAN", "program": "our DFT code", "energy_above_hull_meV_per_atom": 11, "magnetic_order": "none"}, "notes_on_the_results": {"notes": ["The supercell has 96 atoms, and its images lie 12.5 Å apart. In that cell, at one mean-value k-point, away from Γ, VASP relaxed four starting distortions with PBEsol, in which none bound the electron, and then the likeliest of them with r²SCAN. In r²SCAN, at that k-point, the undistorted cell's lowest empty orbital is 61% on Rh, 34% on Si and 6% on Ba, counting only what lies within spheres about the atoms, which would miss much of it if it is s-like.", "No self-trapped electron was found. From the likeliest starting structure it spread too far to count as localised in both functionals, even when the forces that it exerts on the atoms were artificially increased. So the trapping energy is given as 0. A large polaron, wider than the cell, isn't ruled out."]}, "run_times": {"this_property": ["Our DFT code, r²SCAN single point (24 atoms, 24 k-points): 6 s on 4 vCPUs (AMD EPYC 9R45).", "Our DFT code, r²SCAN DFPT permittivity and Born charges with their ground state (24 atoms, 36 k-points): 35 min on 4 vCPUs (Intel Xeon).", "Our DFT code, r²SCAN DFPT Γ-point phonons with their ground state (24 atoms, 36 k-points): 3.8 min on one H100 GPU."]}}